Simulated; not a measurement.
{"formula": "Ag3AuTe2", "space_group": "P-1", "property": "electric field gradients and quadrupole couplings", "method": {"name": "r²SCAN+rVV10", "program": "dft", "known_error": "These runs use's own PAW data, which differ from the ground state's."}, "notes": ["The gradients are for atoms at rest. Vzz is the tensor's principal value of largest size. A coupling is the size of eQVzz/h, for the isotope's tabulated quadrupole moment Q (Stone, IAEA, INDC(NDS)-0833, 2021). A site's number counts its element's sites in the structure's order.", "Spin–orbit coupling is left out, which can move the gradients at and beside Au and Te. In our tests it moved some heavy elements' by next to nothing, and Bi's in Bi₂Se₃ by over half.", "The remaining notes are on the crystal's structure and ground state.", "r²SCAN+rVV10 puts Cu's and Ag's filled d levels too high, so such a compound's gap is typically 0.6 to 1.1 eV too narrow, and can close."], "caution": "Some of these results are doubtful; see the notes after them.", "structure": {"cell": {"a": 5.625, "b": 6.84, "c": 7.379, "alpha": 100.41, "beta": 91.72, "gamma": 91.75}, "sites": [["Ag", "2i", 0.019, 0.1792, 0.4243], ["Ag", "2i", 0.2784, 0.541, 0.3458], ["Ag", "2i", 0.5043, 0.2707, -0.057], ["Au", "2i", 0.2245, 0.5093, 0.7375], ["Te", "2i", 0.0064, 0.8007, 0.1687], ["Te", "2i", 0.4937, 0.8263, 0.6935]], "relaxed_in": "r²SCAN+rVV10", "starting_structure": "a calculated one from the Alexandria database"}, "values": {"sites": {"Ag1": {"Vzz_1e21_V_per_m2": 1.67, "asymmetry": 0.93}, "Ag2": {"Vzz_1e21_V_per_m2": -5.57, "asymmetry": 0.67}, "Ag3": {"Vzz_1e21_V_per_m2": 5.9, "asymmetry": 0.35}, "Au": {"Vzz_1e21_V_per_m2": -25.1, "asymmetry": 0.51, "Vzz_axis": "towards a neighbouring Te", "isotope": "197Au", "quadrupole_coupling_size_MHz": 332, "highest_NQR_line_MHz": 173}, "Te1": {"Vzz_1e21_V_per_m2": -16.5, "asymmetry": 0.94}, "Te2": {"Vzz_1e21_V_per_m2": 21.9, "asymmetry": 0.98}}}, "ground_state": {"method": "r²SCAN+rVV10", "program": "dft", "energy_above_hull_meV_per_atom": 14, "magnetic_order": "none"}, "notes_on_the_results": {"notes": ["By Löwdin's projections in the DFT code, Au's d orbitals hold 9.75 electrons, and dxy + dx²−y² − (dxz + dyz)/2 − dz² is +0.13, with z along the axis of Vzz. These counts move charge from anions to cations, so they compare only between sites with like neighbours, and to about 0.03 electron. A positive imbalance makes Vzz more positive, but uneven p orbitals, which aren't counted, often outweigh it.", "The gradient at Au is less sure than the known error says. Those of linear gold(I) were 11 to 38% too small, and those of square-planar gold(III) up to 1.9 mm/s off, most of all where the measured one is near zero.", "At Ag1, Ag2, Ag3, Te1 and Te2, a coarser mesh of k-points may change the gradient by up to a quarter, or by 0.04 × 10²¹ V/m² where it is small.", "Where the asymmetry is near 1, Vzz's sign and axis say little.", "The remaining notes are on the crystal's structure and ground state.", "The crystal's relaxation moved far from the starting structure.", "Another structure of this formula, a measured one (COD 1509890) in space group I4_132, lies 12 meV per atom below the crystal."]}, "run_times": {"this_property": ["r²SCAN+rVV10 single point with electric field gradients (12 atoms, 672 k-points): 2.0 min on 16 vCPUs (Intel Xeon).", "r²SCAN+rVV10 single point with electric field gradients on a coarser k-mesh as a check (12 atoms, 336 k-points): 33 s on 16 vCPUs (Intel Xeon).", "r²SCAN+rVV10 single point (12 atoms, 336 k-points): 49 s on 16 vCPUs (AMD EPYC).", "Together these used 55 vCPU-minutes."]}}